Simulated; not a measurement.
{"formula": "Ag2AlBS4", "space_group": "I-4", "property": "point defect", "of": {"defect": "Al vacancy"}, "method": {"name": "r²SCAN supercell at one k-point, searched from several starting structures in PBEsol, corrected for its size, and set against HSE06's band edges", "program": "VASP 6.6.1, with our DFT code for the band edges and the permittivity, and pydefect 0.10.1 for the correction"}, "notes": ["Charges from +3 to −3 were calculated, in a supercell of 48 atoms whose images lie 10.0 Å apart. There, at one mean-value k-point, away from Γ, VASP relaxed 43 defect structures with PBEsol, and then, with r²SCAN, the best at each charge that the defect held. A relaxation stops, often at its first step in the second functional, once it is predicted to gain under 4 meV more in the first or 8 meV in the second, and that gain is counted. One that runs out of steps may have up to 50 meV left. The size correction (after Kumagai and Oba) uses a static permittivity of 8.0 to 8.7 by axis.", "At a charge of −1 or above, the vacancy's holes can bond the anions around it in many ways. So further starting structures brought those anions together, or moved one towards the empty site. The most promising new structures, if any, were also relaxed in r²SCAN, and count where it finds them clearly lower. A still lower one isn't ruled out.", "The remaining notes are on the crystal's structure and ground state.", "r²SCAN puts Cu's and Ag's filled d levels too high, so such a compound's gap is typically 0.6 to 1.1 eV too narrow, and can close."], "caution": "Some of these results are doubtful; see the notes after them.", "structure": {"cell": {"a": 5.59, "c": 9.546}, "sites": [["Ag", "2a", 0, 0, 0], ["Ag", "2c", 0, 0.5, 0.25], ["Al", "2b", 0, 0, 0.5], ["B", "2d", 0, 0.5, 0.75], ["S", "8g", 0.1821, 0.2784, 0.6353]], "relaxed_in": "r²SCAN", "starting_structure": "a calculated one from the Alexandria database"}, "values": {"host_band_gap_eV": 3.23, "stable_charges": [1, 0, -1, -2, -3], "transition_levels": [{"charges": "+1/0", "above_valence_band_eV": 0.89, "below_conduction_band_eV": 2.34}, {"charges": "0/-1", "above_valence_band_eV": 1.21, "below_conduction_band_eV": 2.02}, {"charges": "-1/-2", "above_valence_band_eV": 1.21, "below_conduction_band_eV": 2.02}, {"charges": "-2/-3", "above_valence_band_eV": 1.8, "below_conduction_band_eV": 1.43}], "formation_energy_with_fermi_level_at_valence_band_top_eV": {"+2": 1.24, "+1": 0.97, "0": 1.86, "-1": 3.07, "-2": 4.27, "-3": 6.07}, "formation_energy_with_fermi_level_in_mid_gap_eV": 1.04, "growth_for_these_energies": {"favours_the_defect": "most", "chemical_potentials_from_elements_at_0_K_eV": {"Al": -3.18}, "in_equilibrium_with": ["the phases into which the crystal would decompose, in its place", "solid AgAlS₂ from the Materials Project", "solid AgBS₂ (structure by analogy)", "solid BS₂", "solid Ag₃BS₃ (structure by analogy)"]}, "opposite_growth": {"chemical_potentials_from_elements_at_0_K_eV": {"Al": -2.7}, "in_equilibrium_with": ["the phases into which the crystal would decompose, in its place", "elemental Ag", "solid AgAlS₂ from the Materials Project", "solid AgBS₂ (structure by analogy)", "solid B₂S₃ from our own calculations"], "adds_to_formation_energy_eV": 0.47}, "unpaired_electrons": {"+1": 0, "0": 1, "-1": 0, "-2": 1, "-3": 0}}, "ground_state": {"method": "r²SCAN", "program": "our DFT code", "energy_above_hull_meV_per_atom": 28, "magnetic_order": "none"}, "notes_on_the_results": {"notes": ["Aligned by the mean electrostatic potential, HSE06's valence-band top lies 0.53 eV below r²SCAN's, and its conduction-band bottom 0.16 eV above r²SCAN's, whose gap is 2.54 eV with the supercell's settings. Unless it is said below, a deep level stays put while those edges move, so its depth changes by that edge's shift.", "At a charge of −3, its 4 nearest S (at first 2.26 Å away) move about 0.05 Å inwards. At a charge of −2, with one unpaired electron and 60% of the atoms' spin on five S and two Ag, its 4 nearest S (at first 2.26 Å away) move about 0.05 Å inwards. At a charge of −1, one S atom nearby moves 1.4 Å towards the site, and then has 1 S at 2.09 Å and 2 Ag at 2.46 to 2.49 Å. At a charge of 0, with one unpaired electron and 60% of the atoms' spin on two S and one Ag, one S atom nearby moves 1.4 Å towards the site, and then has 1 S at 2.10 Å and 2 Ag at 2.50 Å. At a charge of +1, one S atom nearby moves 2.0 Å, into the empty site, and then has 2 S at 2.08 to 2.15 Å.", "At a charge of +3 it or the atoms near it can rearrange, but the best such structure that was found misses being stable by 0.27 eV where it comes nearest: one S atom nearby moves 2.4 Å, into the empty site, and then has 2 S at 2.07 to 2.11 Å.", "These energies put the crystal 28 meV per atom above its competing phases of other formulas, which is within the functional's error, so it is taken as level with them, which narrows the chemical potentials' range or fixes them.", "The following capture's numbers are only for information, and aren't settled, since its level may in truth be shallow. At a charge of −3 the defect can capture a hole from the valence-band top, which frees 1.80 eV. The atoms then move, by 2.1 amu^½ Å in mass-weighted distance, and give 0.12 eV to phonons, so the emission peaks at 1.68 eV. Of that relaxation, 0.07 eV is the correction for the cell's size, mostly for the ions' polarisation beyond it. The motion and its forces are only those within the cell. They relax too little within the cell for the phonons' energy to be told from noise, but by a classical estimate the band is 0.18 eV wide at half its height at 300 K. As it came, that energy is 41 meV, for a Huang–Rhys factor of 2.9, which is only for information. The two states' parabolas cross 6.0 eV up, which is the classical barrier to capture without light. Any error in HSE06's gap passes into these energies.", "These numbers aren't settled, and are only for information. With the Fermi level at the valence-band top, the formation energy came out at 1.24 eV at a charge of +3.", "With the Fermi level less than 1.21 eV below the conduction-band bottom its energy is below zero, so it would form until it had pushed the Fermi level back.", "At a charge of +2, where it isn't stable, the last carriers may be the band's own, which only so small a cell holds near the defect. The size correction reaches 2.7 eV, so the energy at a charge of −3 is less sure. The depth of the level (−2/−3) is nearly all the valence-band top's move to HSE06's and the size correction, so it may in truth be shallow. The charge −1 is stable by only 0.01 eV, which is within this method's error, so it may not be stable at all. Only the nearest neighbours are listed, so longer bonds may be left out. HSE06 often makes so wide a gap too narrow, by a few tenths of an eV or, in the widest, by over 2 eV, so levels may lie further from one edge or both than is given, and one just inside the true gap may be missed. The edges' error also passes into the formation energies of charged states, and of those with a shallow or localised carrier."], "on_the_method": {"known_error": "This sort of defect wasn't checked systematically, but donors' levels deeper than 0.1 eV were 0.4 eV from measured ones on average, and anion vacancies' 0.6 eV; formation energies were 0.5 eV off for Schottky and Frenkel pairs, nearly all in halides, and a like calculation of neutral oxygen vacancies was 0.8 eV off."}}, "run_times": {"this_property": ["Our DFT code, r²SCAN single point (8 atoms, 4×4×4 k-mesh): 12 s on 4 vCPUs (AMD EPYC 7R43).", "Our DFT code, HSE06 single point with band energies (8 atoms, 4×4×4 k-mesh, bands at 1 k-point): 19 s on 16 vCPUs (Intel Xeon).", "Our DFT code, r²SCAN single point with band energies (8 atoms, 128 k-points, bands at 4 k-points): 8 s on 4 vCPUs (Intel Xeon Platinum 8488C).", "Our DFT code, r²SCAN DFPT Γ-point phonons, permittivity and Born charges with their ground state (8 atoms, 5×5×5 k-mesh, further k-points of its own for the field's response): 19 s on 16 vCPUs (AMD EPYC).", "pydefect, finite-size charge corrections, 55 runs: 2 to 4 s each on 4 vCPUs, summing to 2.4 min.", "Its runs, timed or not, include those on the perfect crystal, and any on an element, but not those behind its hull of competing phases."]}}